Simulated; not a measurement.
{"series": "on hydroxylated monoclinic HfO₂(001), with 7.6 bridging OH per nm²: GaMe₃ loses one Me after another, the first as it arrives from the gas", "what_changes": "the number of ligands already lost", "about": "These values are gathered from the members' own records, and the series may have further members that aren't given here. A pair of members is compared in the methods that have both. The methods disagree on it if two put it in opposite orders, each by more than any stated margin, and it's otherwise too close to tell if one is within that margin. Signs are counted likewise. A percentage is null where the mean size is within the margin. Agreement between methods doesn't show that they're right.", "quantities": [{"quantity": "the barrier from the lowest earlier minimum on the surface to the saddle, in eV", "methods_and_checks": ["Plane-wave PAW DFT on slabs in VASP 6.6.1, with no zero-point terms. A learned potential proposed the structures, r²SCAN+rVV10 converged them, and any other method is a single point on those. This sort of step missed our check against measurements. Against 4 measured apparent activation energies, of silanes with silica's OH and of water with Al–CH₃, with zero-point terms added, r²SCAN+rVV10 was off by 0.27 eV on average (31% of their mean size), and too low in 2. On the same structures the error was 0.26 eV (30%) in HSE06-D3(BJ), 0.28 eV (33%) in rev-vdW-DF2, 0.48 eV (56%) in RPBE. Of 5 differences over 0.3 eV between those cases, r²SCAN+rVV10 had the right sign in 3, and was off by 0.45 eV (55%) on average. One reference was measured in supercritical CO₂, and one is our slope through two measured rates. No barrier of a metal precursor, or on a nitride, was checked. As a rough test of energies, one molecule's ligand exchanges in r²SCAN+rVV10 released this share of a whole cycle's measured heat, which includes the film's condensation: 72% for Al₂O₃. These checks, and any counts of repeated searches, are from calculations in our DFT code, another code. On our DFT code's structures for 81 cases, VASP's barriers and energies differed from that code's by a mean 0.016 eV in r²SCAN+rVV10 (1.4% of their mean size), by 0.009 eV or less in HSE06-D3(BJ) and RPBE (under 1%), and by 0.031 eV in rev-vdW-DF2 (3%). In the 38 quickest of 64 cases that were repeated whole, r²SCAN+rVV10's values differed by a median 0.013 eV (1%). But three of those searches ended with another path or site, and had values up to fourfold, or 1.5 eV, apart. RPBE has no dispersion term, so can put a state that dispersion binds, as it does a large adsorbed molecule, far too high. The methods' agreement is therefore also counted without it."], "members": [{"member": "0", "r²SCAN+rVV10": 0.61, "HSE06-D3(BJ)": 0.66, "rev-vdW-DF2": 0.53, "RPBE": 0.52}, {"member": "1", "note": "Its own record lists a doubt. Its step draws two distant sites together, and its energies may be far lower at a closer pair.", "r²SCAN+rVV10": 1.58, "HSE06-D3(BJ)": 1.65, "rev-vdW-DF2": 1.51, "RPBE": 1.46}, {"member": "2", "note": "Its own record lists a doubt. Its step draws two distant sites together, and its energies may be far lower at a closer pair.", "r²SCAN+rVV10": 2.38, "HSE06-D3(BJ)": 2.45, "rev-vdW-DF2": 2.29, "RPBE": 2.17}], "agreement": {"margin": 0.03, "all methods but RPBE": {"on_each_member's_sign": {"agree": 3, "disagree": 0}, "on_each_pair's_order": {"agree": 3, "disagree": 0}}, "all methods": {"on_each_member's_sign": {"agree": 3, "disagree": 0}, "on_each_pair's_order": {"agree": 3, "disagree": 0}}, "HSE06-D3(BJ) against r²SCAN+rVV10": {"on_each_member's_sign": {"agree": 3, "disagree": 0}, "on_each_pair's_order": {"agree": 3, "disagree": 0}, "mean_difference": 0.0633, "mean_absolute_difference_as_percent_of_the_mean_size": 4.2, "mean_absolute_difference_in_changes_between_members_as_percent_of_their_mean_size": 1.1}, "rev-vdW-DF2 against r²SCAN+rVV10": {"on_each_member's_sign": {"agree": 3, "disagree": 0}, "on_each_pair's_order": {"agree": 3, "disagree": 0}, "mean_difference": -0.08, "mean_absolute_difference_as_percent_of_the_mean_size": 5.3, "mean_absolute_difference_in_changes_between_members_as_percent_of_their_mean_size": 1.1}, "RPBE against r²SCAN+rVV10": {"on_each_member's_sign": {"agree": 3, "disagree": 0}, "on_each_pair's_order": {"agree": 3, "disagree": 0}, "mean_difference": -0.14, "mean_absolute_difference_as_percent_of_the_mean_size": 9.2, "mean_absolute_difference_in_changes_between_members_as_percent_of_their_mean_size": 6.8}}}, {"quantity": "the largest rise on the whole way from the reactants to the products, any desorption included, in eV", "methods_and_checks": ["Plane-wave PAW DFT on slabs in VASP 6.6.1, with no zero-point terms. A learned potential proposed the structures, r²SCAN+rVV10 converged them, and any other method is a single point on those. This sort of step missed our check against measurements. Against 4 measured apparent activation energies, of silanes with silica's OH and of water with Al–CH₃, with zero-point terms added, r²SCAN+rVV10 was off by 0.27 eV on average (31% of their mean size), and too low in 2. On the same structures the error was 0.26 eV (30%) in HSE06-D3(BJ), 0.28 eV (33%) in rev-vdW-DF2, 0.48 eV (56%) in RPBE. Of 5 differences over 0.3 eV between those cases, r²SCAN+rVV10 had the right sign in 3, and was off by 0.45 eV (55%) on average. One reference was measured in supercritical CO₂, and one is our slope through two measured rates. No barrier of a metal precursor, or on a nitride, was checked. As a rough test of energies, one molecule's ligand exchanges in r²SCAN+rVV10 released this share of a whole cycle's measured heat, which includes the film's condensation: 72% for Al₂O₃. These checks, and any counts of repeated searches, are from calculations in our DFT code, another code. On our DFT code's structures for 81 cases, VASP's barriers and energies differed from that code's by a mean 0.016 eV in r²SCAN+rVV10 (1.4% of their mean size), by 0.009 eV or less in HSE06-D3(BJ) and RPBE (under 1%), and by 0.031 eV in rev-vdW-DF2 (3%). In the 38 quickest of 64 cases that were repeated whole, r²SCAN+rVV10's values differed by a median 0.013 eV (1%). But three of those searches ended with another path or site, and had values up to fourfold, or 1.5 eV, apart. RPBE has no dispersion term, so can put a state that dispersion binds, as it does a large adsorbed molecule, far too high. The methods' agreement is therefore also counted without it."], "members": [{"member": "0", "r²SCAN+rVV10": 0.61, "HSE06-D3(BJ)": 0.66, "rev-vdW-DF2": 0.53, "RPBE": 0.77}, {"member": "1", "note": "Its own record lists a doubt. Its step draws two distant sites together, and its energies may be far lower at a closer pair.", "r²SCAN+rVV10": 1.58, "HSE06-D3(BJ)": 1.65, "rev-vdW-DF2": 1.51, "RPBE": 1.46}, {"member": "2", "note": "Its own record lists a doubt. Its step draws two distant sites together, and its energies may be far lower at a closer pair.", "r²SCAN+rVV10": 2.38, "HSE06-D3(BJ)": 2.45, "rev-vdW-DF2": 2.29, "RPBE": 2.17}], "agreement": {"margin": 0.03, "all methods but RPBE": {"on_each_member's_sign": {"agree": 3, "disagree": 0}, "on_each_pair's_order": {"agree": 3, "disagree": 0}}, "all methods": {"on_each_member's_sign": {"agree": 3, "disagree": 0}, "on_each_pair's_order": {"agree": 3, "disagree": 0}}, "HSE06-D3(BJ) against r²SCAN+rVV10": {"on_each_member's_sign": {"agree": 3, "disagree": 0}, "on_each_pair's_order": {"agree": 3, "disagree": 0}, "mean_difference": 0.0633, "mean_absolute_difference_as_percent_of_the_mean_size": 4.2, "mean_absolute_difference_in_changes_between_members_as_percent_of_their_mean_size": 1.1}, "rev-vdW-DF2 against r²SCAN+rVV10": {"on_each_member's_sign": {"agree": 3, "disagree": 0}, "on_each_pair's_order": {"agree": 3, "disagree": 0}, "mean_difference": -0.08, "mean_absolute_difference_as_percent_of_the_mean_size": 5.3, "mean_absolute_difference_in_changes_between_members_as_percent_of_their_mean_size": 1.1}, "RPBE against r²SCAN+rVV10": {"on_each_member's_sign": {"agree": 3, "disagree": 0}, "on_each_pair's_order": {"agree": 3, "disagree": 0}, "mean_difference": -0.0567, "mean_absolute_difference_as_percent_of_the_mean_size": 10.7, "mean_absolute_difference_in_changes_between_members_as_percent_of_their_mean_size": 20.9}}}, {"quantity": "the reaction energy, in eV", "methods_and_checks": ["Plane-wave PAW DFT on slabs in VASP 6.6.1, with no zero-point terms. A learned potential proposed the structures, r²SCAN+rVV10 converged them, and any other method is a single point on those. This sort of step missed our check against measurements. Against 4 measured apparent activation energies, of silanes with silica's OH and of water with Al–CH₃, with zero-point terms added, r²SCAN+rVV10 was off by 0.27 eV on average (31% of their mean size), and too low in 2. On the same structures the error was 0.26 eV (30%) in HSE06-D3(BJ), 0.28 eV (33%) in rev-vdW-DF2, 0.48 eV (56%) in RPBE. Of 5 differences over 0.3 eV between those cases, r²SCAN+rVV10 had the right sign in 3, and was off by 0.45 eV (55%) on average. One reference was measured in supercritical CO₂, and one is our slope through two measured rates. No barrier of a metal precursor, or on a nitride, was checked. As a rough test of energies, one molecule's ligand exchanges in r²SCAN+rVV10 released this share of a whole cycle's measured heat, which includes the film's condensation: 72% for Al₂O₃. These checks, and any counts of repeated searches, are from calculations in our DFT code, another code. On our DFT code's structures for 81 cases, VASP's barriers and energies differed from that code's by a mean 0.016 eV in r²SCAN+rVV10 (1.4% of their mean size), by 0.009 eV or less in HSE06-D3(BJ) and RPBE (under 1%), and by 0.031 eV in rev-vdW-DF2 (3%). In the 38 quickest of 64 cases that were repeated whole, r²SCAN+rVV10's values differed by a median 0.013 eV (1%). But three of those searches ended with another path or site, and had values up to fourfold, or 1.5 eV, apart. RPBE has no dispersion term, so can put a state that dispersion binds, as it does a large adsorbed molecule, far too high. The methods' agreement is therefore also counted without it."], "members": [{"member": "0", "r²SCAN+rVV10": -2.12, "HSE06-D3(BJ)": -2.14, "rev-vdW-DF2": -1.92, "RPBE": -1.18}, {"member": "1", "note": "Its own record lists a doubt. Its step draws two distant sites together, and its energies may be far lower at a closer pair.", "r²SCAN+rVV10": -0.32, "HSE06-D3(BJ)": -0.26, "rev-vdW-DF2": -0.36, "RPBE": -0.79}, {"member": "2", "note": "Its own record lists a doubt. Its step draws two distant sites together, and its energies may be far lower at a closer pair.", "r²SCAN+rVV10": 1.37, "HSE06-D3(BJ)": 1.29, "rev-vdW-DF2": 1.13, "RPBE": 0.23}], "agreement": {"margin": 0.03, "all methods but RPBE": {"on_each_member's_sign": {"agree": 3, "disagree": 0}, "on_each_pair's_order": {"agree": 3, "disagree": 0}}, "all methods": {"on_each_member's_sign": {"agree": 3, "disagree": 0}, "on_each_pair's_order": {"agree": 3, "disagree": 0}}, "HSE06-D3(BJ) against r²SCAN+rVV10": {"on_each_member's_sign": {"agree": 3, "disagree": 0}, "on_each_pair's_order": {"agree": 3, "disagree": 0}, "mean_difference": -0.0133, "mean_absolute_difference_as_percent_of_the_mean_size": 4.2, "mean_absolute_difference_in_changes_between_members_as_percent_of_their_mean_size": 4.0}, "rev-vdW-DF2 against r²SCAN+rVV10": {"on_each_member's_sign": {"agree": 3, "disagree": 0}, "on_each_pair's_order": {"agree": 3, "disagree": 0}, "mean_difference": -0.0267, "mean_absolute_difference_as_percent_of_the_mean_size": 12.6, "mean_absolute_difference_in_changes_between_members_as_percent_of_their_mean_size": 12.6}, "RPBE against r²SCAN+rVV10": {"on_each_member's_sign": {"agree": 3, "disagree": 0}, "on_each_pair's_order": {"agree": 3, "disagree": 0}, "mean_difference": -0.223, "mean_absolute_difference_as_percent_of_the_mean_size": 66.9, "mean_absolute_difference_in_changes_between_members_as_percent_of_their_mean_size": 59.6}}}]}